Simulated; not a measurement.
{"formula": "K3Cd2SbO6", "space_group": "C2/m", "property": "point defect", "of": {"defect": "O vacancy", "site": ["O", "4i", 0.2735, 0, 0.6895]}, "method": {"name": "DD-RSH-CAM supercell at one k-point, with the atoms held where r²SCAN left them after a search in PBEsol, and corrected for its size", "program": "Our DFT code for the hybrid's energies, with VASP 6.6.1 for the search and the defect's orbitals, our DFT code for the band gap and the permittivities, and pydefect 0.10.1 for the correction", "known_error": "Seven anion vacancies' levels were 0.2 eV from measured ones on average. Those checks against measurement, and any on this hybrid's levels in the notes, took its energies from VASP, and weren't repeated with our DFT code's, which are used here."}, "notes": ["The remaining notes are on the crystal's structure and ground state.", "The gap of an oxide of Zn, Cd, In or tetravalent Sn in r²SCAN is often half the real one."], "caution": "Some of these results are doubtful; see the notes after them.", "structure": {"cell": {"a": 5.797, "b": 10.029, "c": 6.353, "beta": 107.64}, "sites": [["K", "2a", 0, 0, 0], ["K", "4g", 0, 0.324, 0], ["Cd", "4h", 0, 0.1659, 0.5], ["Sb", "2d", 0, 0.5, 0.5], ["O", "4i", 0.2735, 0, 0.6895], ["O", "8j", 0.2084, 0.3542, 0.6859]], "relaxed_in": "r²SCAN", "starting_structure": "a calculated one from the Alexandria database"}, "values": {"host_band_gap_eV": 4.9, "stable_charges": [2, 1, 0], "further_charges_may_be_stable": true, "transition_levels": [{"charges": "+2/+1", "above_valence_band_eV": 3.3, "below_conduction_band_eV": 1.61}, {"charges": "+1/0", "above_valence_band_eV": 3.5, "below_conduction_band_eV": 1.4}]}, "ground_state": {"method": "r²SCAN", "program": "our DFT code", "energy_above_hull_meV_per_atom": 0, "magnetic_order": "none"}, "notes_on_the_results": {"notes": ["Charges from +2 to 0 were calculated, in a supercell of 60 atoms whose images lie 9.8 Å apart. There, at one mean-value k-point, away from Γ, VASP relaxed eight defect structures with PBEsol, and then, with r²SCAN, the best at each charge that the defect held. A relaxation stops, often at its first step in the second functional, once it is predicted to gain under 4 meV more in the first or 8 meV in the second, and that gain is counted. One that runs out of steps may have up to 50 meV left. The size correction (after Kumagai and Oba) uses a static permittivity of 7.8 to 11.8 by axis. Of two sites it is on the one that is lowest at a charge of +2, by 0.08 eV in PBEsol. Its other charges were started only there, and on another site its levels may differ.", "VASP then ran DD-RSH-CAM on three of the defect's structures and on the perfect cell, with the atoms held. Those are the states that were stable in r²SCAN or might become so, and the hybrid hasn't tested any other charge. The valence-band top is the perfect cell's highest level, moved by r²SCAN's step from its k-point to the true top, and the gap of 4.9 eV is DD-RSH-CAM's by our DFT code. These values leave out spin–orbit coupling, which hardly changes the ground state's gap. DD-RSH-CAM's share of exact exchange falls from 100% at short range to 28% at long range, which is the inverse of the crystal's electronic permittivity, and is half way between at 0.3 Å. Our DFT code then ran each of VASP's DD-RSH-CAM supercells again, with its own PAW files, starting from VASP's spins, and sought no other spin. The hybrid's energies and forces, the potentials for its size corrections and the perfect cell's levels are all our DFT code's. VASP's runs give only the shapes and heights of the defect's orbitals, which decide whether a state counts, and the atoms' shares of the spin.", "As the Fermi level rises through the gap, the defect's charge goes from +2 to +1, then 0. (+2/+1) lies 3.30 eV above the valence-band top and 1.61 eV below the conduction-band bottom. (+1/0) lies 3.50 eV above the valence-band top and 1.40 eV below the conduction-band bottom. No negative state was found to be stable in the gap.", "Counting from the valence-band top, the study from r²SCAN's energies, in HSE06's gap of 3.3 eV, has (+2/+1) at 1.91 eV; (+1/0) at 2.22 eV. That puts (+2/+1) 1.42 eV and (+1/0) 1.11 eV below HSE06's conduction-band bottom.", "At a charge of +2, its nearest Sb (at first 2.03 Å away) moves about 0.25 Å outwards, and its 2 nearest Cd (at first 2.36 Å away) move about 0.15 Å outwards. At a charge of +1, with one unpaired electron and 79% of the atoms' spin on four O and one Sb, its nearest Sb (at first 2.03 Å away) moves about 0.05 Å outwards, and its 2 nearest Cd (at first 2.36 Å away) move about 0.1 Å outwards. At a charge of 0, its nearest Sb (at first 2.03 Å away) moves about 0.15 Å inwards, and its 2 nearest Cd (at first 2.36 Å away) move about 0.05 Å outwards.", "At a charge of 0, DD-RSH-CAM leaves a force of 1.1 eV/Å, net of any in the perfect cell, on an atom, so that state might gain up to some tenths of an eV by relaxing.", "No run was made at a negative charge, since the search stops where PBEsol shows no level of the defect's own for more electrons, so such a state isn't ruled out.", "The charge +1 is stable by only 0.10 eV, which is within this method's error, so it may not be stable at all. In our tests on nine oxides of Zn, Cd or main-group metals, DD-RSH-CAM's gap was always wider than the measured one, by 0.7 eV on average. So this gap may be too wide, and levels may lie nearer one edge or both than is given."]}, "run_times": {"this_property": ["Our DFT code, r²SCAN DFPT permittivity and Born charges with their ground state (12 atoms, 100 k-points, further k-points of its own for the field's response): 4 s on one H100 GPU.", "Our DFT code, RPA@r²SCAN dielectric matrix at one q-point with its ground state (12 atoms, 3 k-points, 734 empty bands, 150 eV screening cutoff): 14 s on 16 vCPUs (Intel Xeon).", "Our DFT code, DD-RSH-CAM single point (12 atoms, 63 k-points): 3.6 min on 16 vCPUs (Intel Xeon).", "Our DFT code, DD-RSH-CAM's screened stand-in single point with band energies (12 atoms, 63 k-points, bands at 4 k-points): 76 s on 16 vCPUs (Intel Xeon).", "Our DFT code, r²SCAN single point (12 atoms, 60 k-points): 20 s on 4 vCPUs (Intel Xeon Platinum 8259CL).", "Our DFT code, HSE06 single point with band energies (12 atoms, 63 k-points, bands at 4 k-points): 2.4 min on 16 vCPUs (Intel Xeon).", "Our DFT code, r²SCAN single point with band energies (12 atoms, 5×5×5 k-mesh, bands at 4 k-points): 20 s on 4 vCPUs (Intel Xeon).", "Our DFT code, r²SCAN DFPT Γ-point phonons, permittivity and Born charges with their ground state (12 atoms, 100 k-points, further k-points of its own for the field's response): 39 s on 16 vCPUs (Intel Xeon).", "pydefect, finite-size charge corrections, 11 runs: 1 to 4 s each on 4 vCPUs (AMD EPYC), summing to 25 s.", "Our DFT code, DD-RSH-CAM single point of a supercell, 4 runs (1 k-point): from 2.4 min (60 atoms) to 6.5 min (59 atoms, spin-polarised) on 4 vCPUs (Intel Xeon), summing to 19 min.", "Its runs, timed or not, include those on the perfect crystal, and the semilocal search for the defect's structures."]}}